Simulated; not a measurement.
{"formula": "K2HfGe2O7", "space_group": "C2/c", "property": "relaxed structure and formation energy", "method": {"name": "r²SCAN", "program": "dft", "known_error": "On oxides and halides in our tests, it missed measured formation enthalpies by 0.07 eV per atom and volumes by 1% on average. Its competing phases and elements may have used any of our builds. Put on one zero, their energies agreed within 0.13 meV per atom in nine of ten, but about one magnetic run in fifty ended in another state."}, "notes": ["A learned potential took the relaxation's first steps, and DFT finished it. No distortion of lower symmetry was looked for, except any that an order of spins or orbitals brings, so the crystal may be unstable against one.", "The values with spin–orbit coupling rest on a further run, with no atom moved. All the others leave it out.", "The hull is built from a list of measured and predicted phases of these elements, in the same method. Most of those were relaxed by a learned potential and then loosely by DFT, which in a few left the potential's cell as it was.", "In our tests the cohesive energies of 22 transition metals missed by 0.4 eV per atom on average, and a compound carries its elements' errors in proportion.", "A label such as O1 counts that element's sites, in the structure's order.", "The formation energy is relative to bcc K, hcp Hf, diamond Ge and O₂ molecules.", "Our list of phases has no other structure of this formula, so none was compared.", "The gap in r²SCAN is typically 20 to 30% too narrow, by our tests."], "values": {"formation_energy_eV_per_atom": -2.447, "energy_above_hull_meV_per_atom": 0, "cohesive_energy_eV_per_atom": 5.42, "band_gap_eV": 4.75, "gap_is_direct": false, "least_direct_gap_eV": 4.78, "density_g_per_cm3": 4.96, "volume_Å3_per_atom": 14.34, "magnetic_order": "none", "formation_energy_with_spin_orbit_eV_per_atom": -2.445, "band_gap_with_spin_orbit_eV": 4.75, "least_direct_gap_with_spin_orbit_eV": 4.78, "dimensions_of_bonding": 3, "is_polar": false, "nearest_neighbours_Å": {"Ge–O": 1.73, "Hf–O": 2.06, "K–O": 2.68}, "neighbours": {"K": "9 O at 2.68 to 3.27 Å and 3 Ge (1 at 3.26, 1 at 3.36 and 1 at 3.39 Å) [2 more O at 3.41 to 3.46 Å]", "Hf": "6 O (2 at 2.06, 2 at 2.08 and 2 at 2.11 Å) [HfO₆ octahedron]", "Ge": "4 O at 1.73 to 1.79 Å [GeO₄ tetrahedron, angles 101 to 116°]", "O1": "2 Ge at 1.79 Å (128° apart) and 2 K at 2.74 Å", "O2": "1 Ge at 1.74 Å, 1 Hf at 2.11 Å (Ge–O–Hf 128°) and 3 K (1 at 2.90, 1 at 2.91 and 1 at 2.93 Å)", "O3": "1 Ge at 1.75 Å, 1 Hf at 2.08 Å (Ge–O–Hf 140°) and 3 K (1 at 2.68, 1 at 3.10 and 1 at 3.19 Å)", "O4": "1 Ge at 1.73 Å, 1 Hf at 2.06 Å (Ge–O–Hf 159°) and 2 K at 2.94 and 3.27 Å"}, "shortest_distances_of_other_pairs_Å": {"Ge–Ge": 3.22, "Hf–Ge": 3.46, "K–K": 3.6, "K–Hf": 3.75}, "lowest_mixture_of_other_formulas": [{"formula": "K4Hf2Ge3O12", "space_group": "R-3c", "share_of_atoms": 0.7, "formation_energy_eV_per_atom": -2.494, "structure_is_by_analogy": true}, {"formula": "K2Ge4O9", "space_group": "P-3c1", "share_of_atoms": 0.25, "formation_energy_eV_per_atom": -1.929}, {"formula": "HfO2", "space_group": "P2_1/c", "share_of_atoms": 0.05, "formation_energy_eV_per_atom": -3.802, "structure_is_from": "the Materials Project"}], "energy_above_that_mixture_meV_per_atom": -28}, "structure": {"cell": {"a": 9.946, "b": 5.542, "c": 12.942, "beta": 105.25}, "sites": [["K", "8f", 0.1506, 0.2083, 0.68], ["Hf", "4c", 0.25, 0.25, 0], ["Ge", "8f", 0.0363, 0.2812, 0.3787], ["O", "4e", 0, 0.1408, 0.25], ["O", "8f", 0.1221, 0.4471, 0.8725], ["O", "8f", 0.1277, 0.3404, 0.1019], ["O", "8f", 0.1322, 0.0588, 0.459]], "relaxed_in": "r²SCAN", "before_relaxation": {"source": "a guess, made by putting other elements into another crystal's structure, and relaxing or resizing it with learned potentials", "space_group": "C2/c", "cell": {"a": 9.928, "b": 5.54, "c": 12.962, "beta": 104.93}, "sites": [["K", "8f", 0.1503, 0.209, 0.6795], ["Hf", "4c", 0.25, 0.25, 0], ["Ge", "8f", 0.0365, 0.281, 0.3786], ["O", "4e", 0, 0.1405, 0.25], ["O", "8f", 0.1223, 0.4469, 0.8724], ["O", "8f", 0.1279, 0.3406, 0.1022], ["O", "8f", 0.1322, 0.0589, 0.4588]]}}, "notes_on_the_results": {"notes": ["Through its 6 O, Hf shares corners with 6 Ge. Through its 4 O, Ge shares corners with 3 Hf and 1 Ge (Ge–O–Ge 128°). That count leaves out K.", "The relaxed crystal is itself among the listed phases, one built by analogy with a form of K₂ZrGe₂O₇.", "No moments survive from a start with parallel spins.", "The band gap is indirect, from a point near k = (0, 0.15, 0) to Γ. At their nearest, the two edges' k-points lie 0.17 Å⁻¹ apart. The least direct gap lies at Γ. Here k is in the reciprocal axes of the conventional cell."]}, "run_times": {"relaxation_and_ground_state": ["The learned potential PET-MAD, first guess at the structure, which DFT may not use (24 atoms): 11 s on 4 vCPUs (Intel Xeon).", "r²SCAN single point, 2 runs (24 atoms): 12 s (120 k-points) and 17 s (32 k-points, spin-polarised) on 16 vCPUs (Intel Xeon).", "r²SCAN single point (24 atoms, 24 k-points): 9 s on 4 vCPUs (Intel Xeon).", "r²SCAN relaxation (24 atoms, 32 k-points, 5 steps): 11 s on 16 vCPUs (Intel Xeon).", "r²SCAN single point with band energies, 2 runs (24 atoms, 32 k-points): 13 s (bands at 15 k-points) and 16 s (bands at 73 k-points) on 16 vCPUs (Intel Xeon).", "r²SCAN single point with band energies (24 atoms, 32 k-points, bands at 14 k-points): 14 s on 4 vCPUs (Intel Xeon).", "r²SCAN+SOC single point with band energies (24 atoms, 24 k-points, bands at 13 k-points): 29 s on 16 vCPUs (Intel Xeon).", "Together these used 28 vCPU-minutes."]}}